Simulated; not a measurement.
{"formula": "GdRh2", "space_group": "Fd-3m", "property": "relaxed structure and ground state", "method": {"name": "r²SCAN+rVV10", "program": "dft", "in_general": "The crystal is relaxed with density functional theory in a plane-wave PAW code, using r²SCAN+rVV10, with spin. That is r²SCAN, a meta-GGA functional, with the nonlocal rVV10 term for dispersion forces. DFT starts from a learned potential's guess (PET-MAD or PET-OMat) where that lies near the starting structure, and from the starting structure too where the guess goes far. A few collinear magnetic orders are tried wherever a moment survives, and the relaxation keeps the starting symmetry unless such an order lowers it. All this is at 0 K, for perfectly ordered crystals, without zero-point energy, spin–orbit coupling or a Hubbard U."}, "structure": {"origin_choice": 2, "cell": {"a": 7.492}, "sites": [["Gd", "8a", 0.125, 0.125, 0.125], ["Rh", "16d", 0.5, 0.5, 0.5]], "relaxed_in": "r²SCAN+rVV10", "starting_structure": "a calculated one from the Materials Project", "before_relaxation": {"space_group": "Fd-3m", "origin_choice": 2, "cell": {"a": 7.531}, "sites": [["Gd", "8a", 0.125, 0.125, 0.125], ["Rh", "16d", 0.5, 0.5, 0.5]]}}, "values": {"volume_Å3_per_atom": 17.52, "density_g_per_cm3": 11.47, "formation_energy_eV_per_atom": -0.735, "cohesive_energy_eV_per_atom": 6.05, "band_gap_eV": 0.0, "magnetic_order": "ferromagnetic", "net_spin_moment_μB_per_formula_unit": 7.03, "largest_atomic_spin_moment_μB": 7.12}, "notes_on_the_results": {"notes": ["Relaxed GdRh₂: space group Fd-3m, 6 atoms in the primitive cell, 17.52 Å³ per atom, 11.47 g/cm³", "Neighbours: Gd has 12 Rh at 3.11 Å and 4 Gd at 3.24 Å. Rh has 6 Rh at 2.65 Å and 6 Gd at 3.11 Å [icosahedron].", "Formation energy: −0.735 eV per atom, from ferromagnetic hcp Gd (space group P6_3/mmc) and fcc Rh (space group Fm-3m).", "Cohesive energy: 6.05 eV per atom, from free atoms. The elements' own are Gd 4.29, Rh 5.82. The calculated values leave out spin–orbit coupling, which lowers the cohesive energy of this crystal by 0.13 eV per atom, to 5.92. That estimate has only the changes in the elements' own cohesive energies.", "Magnetism: ferromagnetic, with a net moment of 7.03 μB per formula unit (μ₀M = 1.559 T). The moments within atomic spheres, whose radii are about 0.4 of each atom's shortest bond and so grow with it, are Gd 7.12, Rh −0.14 μB.", "This is the lowest state found from six collinear starts. On the structure relaxed from parallel spins, rougher runs with fewer k-points give the states these energies in meV per Gd, by the share of Gd–Gd pairs that are opposed: parallel, 0; 3/4 at 3.24 Å and 1/4 at 6.21 Å, +15.2; 1/4 at 3.24 Å and 3/4 at 6.21 Å, +16.3; 1/4 at 3.24 Å and 7/12 at 6.21 Å, +17.7; all at 3.24 Å and all at 6.21 Å, +27. With the full k-points, and relaxed only where that promised a gain, the best other state lies 17.1 meV per Gd higher. The list leaves out further states, from +21 up.", "Band gap (r²SCAN+rVV10): none, so it is a metal. The density of states at the Fermi level, averaged over about 0.1 eV, is 0.47 per eV per atom. Its spin polarisation is 5%, in favour of the majority spin."]}, "run_times": {"this_calculation": ["r²SCAN+rVV10 single point, 6 runs (6 atoms, spin-polarised): from 7 s (5×5×5 k-mesh) to 16 s (432 k-points, light settings) on 4 vCPUs (Intel Xeon), summing to 70 s.", "r²SCAN+rVV10 single point, 5 runs (spin-polarised): from 7 s (12 atoms, 216 k-points, light settings) to 24 s (24 atoms, 108 k-points, light settings) on 16 vCPUs (AMD EPYC), summing to 65 s.", "r²SCAN+rVV10 relaxation (6 atoms, 7×7×7 k-mesh, spin-polarised, 5 steps): 13 s on 4 vCPUs (Intel Xeon).", "r²SCAN+rVV10 single point with band energies (6 atoms, 1,024 k-points, bands at 83 k-points, spin-polarised): 7 s on 16 vCPUs (AMD EPYC).", "Together these used 25 vCPU-minutes."]}}